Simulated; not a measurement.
{"formula": "Fe5Sn(PO4)6", "space_group": "R3", "property": "a calculation that gave no result", "of": {"calculation": "the dielectric response"}, "method": {"name": "the dielectric response, for the crystal as relaxed in r²SCAN+U (U = 2.5 eV on Fe)", "program": "dft"}, "notes": ["Perturbation theory here doesn't take r²SCAN+U with spin. So this calculation moves atoms for the vibrations and the Born charges, and takes the electronic permittivity from HSE06, or failing that from PBEsol. It also repeats the whole in PBEsol, for comparison.", "The remaining notes are on the crystal's structure and ground state.", "In our tests on oxides, the gap in r²SCAN with a U missed measured ones by 0.5 eV on average, and was about as often too wide as too narrow.", "r²SCAN+U can choose the wrong magnetic order, or give one to a crystal that really has none."], "structure": {"cell": {"a": 8.611, "c": 20.497}, "sites": [["Fe", "3a", 0, 0, 0], ["Fe", "3a", 0, 0, 0.1395], ["Fe", "3a", 0, 0, 0.3479], ["Fe", "3a", 0, 0, 0.4948], ["Fe", "3a", 0, 0, 0.6421], ["Sn", "3a", 0, 0, 0.8535], ["P", "9b", 0.0055, 0.7081, 0.2438], ["P", "9b", 0.0365, 0.366, 0.4128], ["O", "9b", 0.0026, 0.2053, 0.809], ["O", "9b", 0.0104, 0.8273, 0.9212], ["O", "9b", 0.0157, 0.1768, 0.4225], ["O", "9b", 0.0152, 0.8106, 0.3051], ["O", "9b", 0.1391, 0.6746, 0.8494], ["O", "9b", 0.1453, 0.4647, 0.3534], ["O", "9b", 0.1608, 0.4843, 0.7377], ["O", "9b", 0.172, 0.6836, 0.2342]], "relaxed_in": "r²SCAN+U (U = 2.5 eV on Fe)", "starting_structure": "a calculated one from the Materials Project"}, "ground_state": {"method": "r²SCAN+U", "program": "dft", "energy_above_hull_meV_per_atom": 30, "magnetic_order": "ferrimagnetic"}, "notes_on_the_results": {"notes": ["It was stopped before it finished."]}, "run_times": {"this_calculation": ["r²SCAN+U finite-difference Γ-point phonons with their ground state, unfinished (36 atoms, 108 k-points, spin-polarised): 13 h on 16 vCPUs (AMD EPYC)."]}}